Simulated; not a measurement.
{"formula": "Ta2NiPt", "space_group": "P4mm", "property": "plasma frequency and Fermi velocity", "method": {"name": "r²SCAN", "program": "The DFT code and BoltzTraP2 26.3.1", "known_error": "In our tests on 28 metals, its plasma frequencies missed the measured ones by 13% in the median and were mostly too high, most of all in the magnets Fe and FeSn, at 1.7 and 2.6 times the measured."}, "notes": ["BoltzTraP2 interpolated the bands from 292 irreducible k-points. The sums over the Fermi surface are at 300 K, without spin–orbit coupling. The plasma frequency is Drude's, unscreened. All electrons are taken to have one mean free path λ, which isn't calculated. Correlations that make electrons heavier are left out."], "structure": {"cell": {"a": 3.233, "c": 5.932}, "sites": [["Ta", "1a", 0, 0, 0], ["Ta", "1b", 0.5, 0.5, 0.3032], ["Ni", "1a", 0, 0, 0.5078], ["Pt", "1b", 0.5, 0.5, 0.7609]], "relaxed_in": "r²SCAN", "starting_structure": "a calculated one from the Alexandria database"}, "values": {"plasma_frequency_eV": 4.71, "rms_fermi_velocity_1e5_m_per_s": 5.53, "resistivity_times_mean_free_path_1e-16_ohm_m2": 12.6, "lowest_plasma_frequency_eV": 3.65, "highest_plasma_frequency_eV": 5.16, "resistivity_times_mean_free_path_along_best_axis_1e-16_ohm_m2": 10.5, "resistivity_times_mean_free_path_along_worst_axis_1e-16_ohm_m2": 20.6}, "ground_state": {"method": "r²SCAN", "program": "dft", "energy_above_hull_meV_per_atom": 24, "magnetic_order": "none"}, "notes_on_the_results": {"notes": ["The plasma frequency is 5.16 eV in the ab plane and 3.65 along c, with a root mean square of 4.71. On their own k-mesh, these sums have 0.43 states per eV and atom at the Fermi level.", "The resistivity times λ is 10.5 × 10⁻¹⁶ Ω m² in the ab plane and 20.6 along c, with a harmonic mean of 12.6."]}, "run_times": {"this_property": ["r²SCAN single point with band energies, 3 runs (4 atoms, 720 k-points): from 10 s (bands at 126 k-points) to 15 s (bands at 292 k-points) on 4 vCPUs (AMD EPYC), summing to 38 s.", "BoltzTraP2, band interpolation and Boltzmann transport, 2 runs (4 atoms): 6 s (2 bands, 126 irreducible k-points) and 7 s (3 bands, 292 irreducible k-points) on 4 vCPUs (AMD EPYC).", "Together these used 3.4 vCPU-minutes."]}}